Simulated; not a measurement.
{"formula": "Ba3Cu3Sc4O12", "space_group": "I4/mcm", "property": "orbital make-up of the electronic states", "method": {"name": "r²SCAN+U (U = 3 eV on Cu), with Löwdin's projections of the states", "program": "our DFT code", "known_error": "In our tests on eleven compounds of Cr to Ni, VASP's U, which acts on other orbitals than our DFT code's, gave the d states 1 to 9 points more of the valence edge, in one made the lowest empty state another band's, and moved the d states' centre up by up to 0.4 eV and the anion's p down by up to 0.6 in the five where those were compared, while another choice of orbitals often changes a share by 10 to 60% of itself."}, "notes": ["Our DFT code projects the states on free atoms' orbitals, made orthogonal by Löwdin's method, and our own script averages over energy, so counts and shares are approximate.", "A shell's centre is the mean energy of the middle 80% of its filled states, over all its element's atoms, and its marks are the means around their 10% and 90% points. Its count includes its share of the bonds, so a formally empty shell has one too.", "What a shell has below the lowest energy that is counted, as in the 2s bands of N, O and F, is left out, so its count can be short.", "Energies are from the valence-band top, and states are counted down to −12 eV, or −17 for Ba 5p. A shell may have gaps between its marks, so its centre is a mean and needn't be a level. Weight in a distant band can pull a mark far out, and the centre too.", "The U lowers the filled states of the shell that it acts on and raises the empty ones, so these figures depend on its size.", "The shares of the highest filled and the lowest empty state are means over any states that are degenerate with them. Those within 0.3 eV can differ, since a flatter band nearby can outweigh that state.", "The rest of the states lies in shells that aren't named, such as most elements' outer s, or in no orbital, as between the atoms. Most metals' empty p shells aren't projected on, so their neighbours' counts and shares take in part of that weight.", "The empty d shell of Ba is projected on for the shares, and not for the counts.", "The d shells of Ba and Sc are wide enough to take in part of the neighbours' states, so their weight in the filled states can be too high.", "These states are calculated without spin–orbit coupling, which would split Ba 5p.", "The remaining notes are on the crystal's structure and ground state.", "In our tests on ten oxides and oxychlorides of divalent Cu, the gap in r²SCAN with a U missed measured ones by 0.4 eV on average, and was from 1.0 too narrow to 0.4 too wide.", "r²SCAN+U can choose the wrong magnetic order, or give one to a crystal that really has none."], "caution": "The crystal's structure or ground state is in some doubt; see the notes after the results.", "values": {"filled_shells": {"Ba 5p": {"electrons_per_atom": 5.9, "centre_eV": -11.42, "lower_mark_eV": -11.7, "upper_mark_eV": -10.6}, "Cu 3d": {"electrons_per_atom": 9.3, "centre_eV": -4.06, "lower_mark_eV": -5.7, "upper_mark_eV": -2.0}, "Sc 3d": {"electrons_per_atom": 1.3, "centre_eV": -2.8, "lower_mark_eV": -5.0, "upper_mark_eV": -1.6}, "O 2p": {"electrons_per_atom": 5.1, "centre_eV": -2.34, "lower_mark_eV": -4.7, "upper_mark_eV": -1.0}}, "shares_within_0.3_eV_of_the_valence_band_top_percent": {"O 2p": 75, "Cu 3d": 20, "Ba 5d": 2, "Sc 3d": 1, "the rest": 3}, "shares_within_0.3_eV_of_the_conduction_band_bottom_percent": {"Cu 3d": 54, "O 2p": 35, "Ba 5d": 4, "Sc 3d": 1, "the rest": 7}, "shares_of_the_highest_filled_state_percent": {"O 2p": 81, "Cu 3d": 16, "Ba 5d": 1, "the rest": 2}, "shares_of_the_lowest_empty_state_percent": {"Cu 3d": 50, "O 2p": 26, "Ba 5d": 5, "Sc 3d": 2, "the rest": 16}, "other_spins_edge_below_the_valence_band_top_eV": 0.69, "other_spins_edge_above_the_conduction_band_bottom_eV": 1.53, "top_and_bottom_have_opposite_spins": true}, "structure": {"cell": {"a": 11.918, "c": 8.382}, "sites": [["Ba", "4c", 0, 0, 0], ["Ba", "8h", 0.2228, 0.7228, 0], ["Cu", "4b", 0, 0.5, 0.25], ["Cu", "8h", 0.3953, 0.8953, 0], ["Sc", "16j", 0.2415, 0, 0.25], ["O", "16i", 0.1277, 0.1277, 0.25], ["O", "16k", 0.002, 0.2638, 0], ["O", "16l", 0.1157, 0.6157, 0.2687]], "relaxed_in": "r²SCAN+U (U = 3 eV on Cu)", "starting_structure": "a calculated one from the Materials Project"}, "ground_state": {"method": "r²SCAN+U", "program": "our DFT code", "energy_above_hull_meV_per_atom": 0, "magnetic_order": "ferromagnetic", "kind_of_order_is_decided_in_this_method": false}, "notes_on_the_results": {"notes": ["The highest energy at which Ba 5p holds most of the states is −11.12 eV, and the next band begins 4.85 eV above that.", "The remaining notes are on the crystal's structure and ground state.", "The magnetic order is undecided, since the lowest states are too close to rank with confidence.", "The gap depends on the order: in r²SCAN+U and on the same k-points, another state, with opposed spins and no net moment, has a gap that is 0.20 eV wider.", "The electrons with a U may settle in several states, and this is the lowest that a search found in this cell."]}, "run_times": {"this_property": ["Our DFT code, r²SCAN+U single point with density of states, 2 runs (44 atoms, 4×4×4 k-mesh, 8×8×8 k-mesh for the density of states, spin-polarised): 3.4 to 3.9 min each on 16 vCPUs (AMD EPYC).", "Of these, the runs added for the analysis of the shells (methods run: r²SCAN+U) used 63 vCPU-minutes.", "Of these, the runs added for the analysis of the band edges (methods run: r²SCAN+U) used 54 vCPU-minutes.", "A calculation may also rest on runs that weren't added for it."]}}